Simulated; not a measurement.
{"formula": "Ta2Rh3Ir3", "space_group": "Pmmm", "property": "Bader charges", "method": {"name": "r²SCAN, with Bader's analysis of the density", "program": "our DFT code", "known_error": "In our tests on over 100 crystals, our DFT code's and VASP's mean charges of an element differed by 0.01 e in the median, and by about 0.3 e at most, in perchlorates, where our DFT code's match a calculation with all the electrons."}, "notes": ["Sites are numbered by element in the order of the structure's list, and are given only where an element's atoms differ by 0.05 e or more.", "A Bader charge is not an oxidation state: in a salt it's usually smaller, and in an alloy it also counts how the atoms share the space.", "Our own script averages the atoms' charges, and gives any maximum of the density on a bond between two like atoms of a non-metal or metalloid to those atoms.", "Electrons between the atoms, as in an electride, count as an atom's unless the density has a maximum there.", "The values leave out spin–orbit coupling."], "values": {"mean_charges_e": {"Ta": 1.7, "Rh": -0.4, "Ir": -0.73}, "charges_of_unlike_sites_e": {"Rh1": -0.44, "Rh2": -0.38, "Ir1": -0.82, "Ir2": -0.7, "Ir3": -0.69}, "mean_basin_volumes_Å3": {"Ta": 11.6, "Rh": 14.6, "Ir": 16.7}}, "structure": {"cell": {"a": 3.88, "b": 3.898, "c": 7.731}, "sites": [["Ta", "2q", 0, 0, 0.2493], ["Rh", "1e", 0, 0.5, 0], ["Rh", "2t", 0.5, 0.5, 0.2498], ["Ir", "1b", 0.5, 0, 0], ["Ir", "1d", 0.5, 0, 0.5], ["Ir", "1g", 0, 0.5, 0.5]], "relaxed_in": "r²SCAN", "starting_structure": "a calculated one from the Open Quantum Materials Database"}, "ground_state": {"method": "r²SCAN", "program": "our DFT code", "energy_above_hull_meV_per_atom": 0, "magnetic_order": "none"}, "run_times": {"this_property": ["Our DFT code, r²SCAN single point with Bader charges (8 atoms, 800 k-points): 37 s on 4 vCPUs (AMD EPYC)."]}}